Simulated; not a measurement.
{"formula": "Pb4Cu(SO4)2(OH)6", "space_group": "P-1", "property": "phonon spectrum", "method": {"name": "harmonic phonons by finite displacements in r²SCAN", "program": "The DFT code for the forces and phonopy 4.13 for the interpolation, with our own scripts for the force constants and sums", "known_error": "In our tests of r²SCAN on magnetic insulators, mostly with a U, the highest optical frequency at Γ, without any longitudinal shift, was typically 1% from the measured one and at worst 35% (17 crystals), and the entropy, which lacks the spins' part, up to 22% too low (4)."}, "notes": ["The force constants are from frozen waves at 8 distinct wavevectors, on a superlattice that is at least 11 Å across.", "The LO–TO splitting is from Born charges and ε∞ found by perturbation theory with PBEsol+U, on the crystal as relaxed in PBEsol+U, with a U of 7 eV on Cu, so the longitudinal modes and the highest frequency are less sure than the rest.", "The optical frequencies at Γ are without the shift of the longitudinal modes.", "The sums over the modes are given whether or not the crystal survives to each temperature, and leave out anharmonicity, thermal expansion and the spins' part.", "An instability between the calculated wavevectors could be missed, as could a weak one to a uniform strain.", "The Debye temperature is that of a Debye spectrum with the same mean frequency, and can lie far from the usual one, which rests on the sound waves.", "The dispersion's lines are in the reciprocal axes of the conventional cell, and run from Γ up to the wave that doubles the primitive cell. A point with * is interpolated, which is least sure for the lowest branches, and can make a real mode imaginary. At ζ = 0 the longitudinal modes have their shift for that direction.", "Wavevectors q are in the reciprocal axes of the conventional cell.", "The vibrations are calculated without spin–orbit coupling, which can shift them with such heavy atoms.", "The remaining notes are on the crystal's structure and ground state.", "r²SCAN can choose the wrong magnetic order, or give one to a crystal that really has none."], "caution": "The crystal's structure or ground state is in some doubt; see the notes after the results.", "values": {"has_imaginary_modes": false, "highest_frequency_cm-1": 3731, "optical_frequencies_at_gamma_cm-1": [48, 52, 52, 55, 57, 72, 72, 82, 87, 92, 97, 100, 104, 106, 106, 108, 111, 119, 123, 135, 148, 153, 157, 177, 229, 233, 255, 267, 275, 282, 284, 297, 306, 325, 325, 333, 340, 358, 368, 418, 423, 424, 448, 449, 472, 493, 563, 579, 582, 590, 607, 611, 618, 629, 664, 723, 776, 787, 863, 867, 887, 889, 949, 955, 968, 970, 1053, 1055, 1075, 1078, 1107, 1113, 3495, 3496, 3644, 3648, 3718, 3721], "highest_longitudinal_frequency_at_gamma_cm-1": 3731, "frequencies_at_zone_boundary_cm-1": {"q = (0, 1/2, 0)": [23, 35, 40, 42, 53, 53, 55, 60, 76, 82, 83, 90, 94, 96, 99, 102, 105, 114, 114, 121, 124, 126, 139, 145, 156, 161, 183, 240, 242, 245, 272, 277, 284, 290, 299, 302, 323, 332, 337, 340, 363, 371, 420, 422, 425, 443, 451, 477, 491, 571, 583, 587, 589, 607, 610, 617, 634, 666, 733, 768, 791, 855, 875, 884, 894, 953, 955, 969, 970, 1056, 1060, 1081, 1087, 1112, 1122, 3494, 3509, 3645, 3648, 3718, 3722], "q = (0, 1/2, 1/2)": [31, 38, 42, 47, 55, 56, 60, 67, 68, 76, 80, 92, 94, 97, 100, 102, 108, 116, 116, 122, 127, 132, 142, 143, 155, 170, 178, 229, 233, 253, 271, 278, 280, 284, 300, 308, 314, 329, 337, 341, 370, 376, 421, 423, 424, 447, 451, 473, 490, 575, 581, 586, 591, 608, 609, 617, 634, 665, 724, 776, 792, 866, 870, 887, 888, 947, 954, 968, 970, 1056, 1057, 1079, 1096, 1110, 1133, 3498, 3500, 3646, 3649, 3719, 3723], "q = (1/2, 0, 0)": [33, 39, 44, 49, 54, 56, 58, 61, 74, 78, 80, 91, 95, 95, 96, 99, 107, 109, 112, 114, 119, 135, 137, 143, 153, 158, 173, 208, 242, 251, 268, 271, 287, 292, 302, 308, 321, 329, 342, 349, 364, 367, 415, 425, 426, 453, 455, 477, 489, 564, 578, 585, 589, 611, 615, 622, 631, 664, 722, 778, 789, 860, 865, 881, 904, 947, 955, 968, 970, 1049, 1050, 1077, 1083, 1116, 1153, 3493, 3499, 3645, 3647, 3719, 3724], "q = (0, 0, 1/2)": [34, 37, 38, 39, 50, 57, 60, 66, 72, 72, 84, 86, 89, 97, 100, 101, 104, 114, 115, 120, 122, 133, 137, 152, 154, 161, 183, 240, 245, 250, 268, 276, 280, 290, 300, 304, 325, 328, 341, 342, 363, 366, 419, 422, 425, 449, 451, 476, 486, 567, 579, 589, 590, 609, 613, 620, 628, 671, 731, 768, 787, 856, 879, 886, 892, 947, 956, 968, 971, 1059, 1073, 1080, 1087, 1107, 1113, 3493, 3498, 3648, 3652, 3718, 3723], "q = (1/2, 1/2, 1/2)": [35, 43, 46, 48, 55, 57, 59, 61, 71, 78, 83, 87, 88, 95, 100, 106, 107, 112, 114, 115, 125, 132, 136, 138, 152, 161, 170, 207, 242, 254, 266, 273, 287, 290, 297, 305, 326, 335, 342, 346, 362, 363, 416, 421, 427, 444, 459, 474, 492, 571, 581, 584, 590, 613, 615, 616, 626, 664, 722, 778, 792, 861, 866, 881, 901, 946, 955, 968, 970, 1047, 1056, 1078, 1085, 1124, 1126, 3498, 3498, 3646, 3646, 3719, 3725], "q = (1/2, 0, 1/2)": [38, 40, 43, 49, 49, 55, 60, 63, 67, 82, 85, 88, 91, 91, 94, 96, 100, 107, 115, 118, 125, 128, 131, 141, 151, 158, 170, 225, 243, 246, 273, 274, 286, 291, 302, 310, 324, 329, 334, 349, 365, 365, 420, 421, 426, 454, 457, 474, 488, 566, 576, 585, 591, 612, 614, 620, 631, 669, 723, 771, 791, 854, 877, 882, 902, 948, 953, 968, 971, 1050, 1053, 1080, 1083, 1119, 1131, 3494, 3499, 3645, 3646, 3719, 3723], "q = (1/2, 1/2, 0)": [39, 44, 49, 52, 53, 56, 59, 61, 81, 81, 85, 86, 91, 95, 99, 103, 104, 111, 117, 118, 122, 122, 143, 148, 154, 159, 169, 224, 243, 244, 272, 273, 288, 288, 306, 306, 321, 322, 339, 342, 365, 366, 418, 419, 428, 446, 458, 478, 486, 569, 582, 585, 589, 612, 615, 617, 626, 671, 723, 771, 792, 854, 872, 879, 903, 947, 955, 969, 969, 1048, 1053, 1080, 1086, 1112, 1143, 3499, 3499, 3644, 3646, 3719, 3725]}, "dispersion_cm-1": {"(ζ, 0, 0)": {"ζ = 0": [0, 0, 0, 48, 52, 53, 55, 57, 72, 82, 83, 87, 95, 97, 101, 105, 106, 108, 111, 118, 119, 135, 139, 148, 153, 164, 188, 229, 233, 255, 268, 275, 284, 284, 306, 310, 325, 327, 340, 341, 358, 368, 418, 423, 430, 448, 449, 472, 498, 563, 579, 584, 590, 611, 615, 618, 629, 664, 723, 777, 787, 863, 868, 887, 892, 949, 957, 968, 971, 1053, 1055, 1078, 1086, 1107, 1152, 3495, 3496, 3645, 3648, 3718, 3725], "ζ = 1/4*": [16, 27, 40, 49, 51, 53, 57, 61, 69, 79, 80, 89, 94, 96, 99, 102, 106, 111, 112, 113, 121, 136, 138, 145, 153, 161, 179, 218, 239, 253, 267, 269, 285, 293, 299, 308, 326, 332, 338, 351, 354, 368, 417, 424, 429, 450, 453, 474, 494, 563, 578, 584, 589, 611, 616, 619, 630, 664, 723, 778, 788, 861, 867, 883, 899, 947, 956, 967, 971, 1050, 1054, 1077, 1084, 1112, 1153, 3494, 3498, 3645, 3647, 3719, 3725], "ζ = 1/2": [33, 39, 44, 49, 54, 56, 58, 61, 74, 78, 80, 91, 95, 95, 96, 99, 107, 109, 112, 114, 119, 135, 137, 143, 153, 158, 173, 208, 242, 251, 268, 271, 287, 292, 302, 308, 321, 329, 342, 349, 364, 367, 415, 425, 426, 453, 455, 477, 489, 564, 578, 585, 589, 611, 615, 622, 631, 664, 722, 778, 789, 860, 865, 881, 904, 947, 955, 968, 970, 1049, 1050, 1077, 1083, 1116, 1153, 3493, 3499, 3645, 3647, 3719, 3724]}, "(0, ζ, 0)": {"ζ = 0": [0, 0, 0, 48, 52, 53, 55, 57, 72, 78, 87, 87, 97, 101, 103, 104, 106, 107, 111, 116, 119, 126, 135, 153, 154, 159, 183, 229, 246, 255, 275, 277, 283, 284, 306, 314, 325, 325, 334, 340, 365, 368, 418, 423, 425, 448, 449, 472, 493, 569, 579, 586, 590, 607, 611, 618, 635, 666, 723, 780, 787, 863, 867, 887, 890, 949, 961, 968, 971, 1054, 1055, 1078, 1096, 1107, 1128, 3496, 3512, 3646, 3648, 3718, 3722], "ζ = 1/4*": [15, 21, 35, 45, 50, 53, 55, 59, 71, 81, 86, 87, 93, 98, 99, 103, 106, 111, 116, 116, 123, 126, 137, 148, 156, 159, 182, 232, 245, 252, 274, 277, 282, 287, 303, 308, 320, 334, 337, 339, 364, 370, 419, 423, 426, 444, 451, 475, 492, 570, 580, 587, 589, 607, 611, 617, 635, 666, 728, 774, 790, 858, 872, 885, 892, 950, 958, 968, 971, 1055, 1058, 1078, 1093, 1109, 1125, 3495, 3510, 3646, 3648, 3718, 3722], "ζ = 1/2": [23, 35, 40, 42, 53, 53, 55, 60, 76, 82, 83, 90, 94, 96, 99, 102, 105, 114, 114, 121, 124, 126, 139, 145, 156, 161, 183, 240, 242, 245, 272, 277, 284, 290, 299, 302, 323, 332, 337, 340, 363, 371, 420, 422, 425, 443, 451, 477, 491, 571, 583, 587, 589, 607, 610, 617, 634, 666, 733, 768, 791, 855, 875, 884, 894, 953, 955, 969, 970, 1056, 1060, 1081, 1087, 1112, 1122, 3494, 3509, 3645, 3648, 3718, 3722]}, "(0, 0, ζ)": {"ζ = 0": [0, 0, 0, 48, 52, 53, 55, 57, 72, 72, 87, 91, 97, 100, 101, 106, 106, 107, 111, 119, 122, 135, 138, 151, 153, 162, 181, 229, 254, 255, 271, 275, 284, 287, 299, 306, 325, 325, 336, 340, 365, 368, 420, 423, 425, 448, 449, 472, 497, 568, 579, 587, 590, 610, 611, 618, 629, 670, 723, 776, 787, 863, 870, 887, 889, 949, 959, 968, 971, 1055, 1075, 1078, 1086, 1107, 1113, 3495, 3496, 3648, 3655, 3718, 3724], "ζ = 1/4*": [19, 20, 39, 46, 49, 52, 56, 62, 71, 72, 86, 88, 93, 95, 100, 103, 107, 110, 117, 118, 125, 129, 137, 151, 155, 161, 181, 234, 249, 254, 269, 278, 281, 289, 295, 309, 324, 330, 338, 339, 364, 368, 420, 422, 425, 449, 450, 473, 492, 567, 579, 587, 590, 609, 613, 619, 629, 670, 727, 773, 787, 858, 876, 886, 891, 948, 957, 968, 971, 1057, 1074, 1079, 1087, 1107, 1113, 3494, 3498, 3648, 3653, 3718, 3723], "ζ = 1/2": [34, 37, 38, 39, 50, 57, 60, 66, 72, 72, 84, 86, 89, 97, 100, 101, 104, 114, 115, 120, 122, 133, 137, 152, 154, 161, 183, 240, 245, 250, 268, 276, 280, 290, 300, 304, 325, 328, 341, 342, 363, 366, 419, 422, 425, 449, 451, 476, 486, 567, 579, 589, 590, 609, 613, 620, 628, 671, 731, 768, 787, 856, 879, 886, 892, 947, 956, 968, 971, 1059, 1073, 1080, 1087, 1107, 1113, 3493, 3498, 3648, 3652, 3718, 3723]}}, "density_of_states": {"bin_width_cm-1": 200, "percent_of_modes": [33, 19, 14, 10, 10, 7, 0, 0, 0, 0, 0, 0, 0, 0, 0, 0, 0, 2, 5]}, "mean_frequency_cm-1": 661, "mean_frequency_by_element_cm-1": {"Pb": 76, "Cu": 202, "H": 1655, "S": 657, "O": 436}, "debye_temperature_of_the_mean_frequency_K": 1269, "widest_gap_cm-1": 2335, "branch_groups": [{"branches": 27, "range_cm-1": [0, 190], "kinetic_energy_percent": {"Pb": 43, "O": 42}}, {"branches": 3, "range_cm-1": [207, 257], "kinetic_energy_percent": {"O": 88}}, {"branches": 12, "range_cm-1": [265, 376], "kinetic_energy_percent": {"O": 90}}, {"branches": 3, "range_cm-1": [415, 433], "kinetic_energy_percent": {"O": 89}}, {"branches": 2, "range_cm-1": [443, 460], "kinetic_energy_percent": {"O": 97}}, {"branches": 1, "range_cm-1": [472, 479], "kinetic_energy_percent": {"O": 93}}, {"branches": 1, "range_cm-1": [486, 501], "kinetic_energy_percent": {"O": 73, "Cu": 21}}, {"branches": 4, "range_cm-1": [563, 592], "kinetic_energy_percent": {"O": 66, "S": 19, "H": 14}}, {"branches": 4, "range_cm-1": [607, 638], "kinetic_energy_percent": {"O": 54, "H": 32, "S": 14}}, {"branches": 1, "range_cm-1": [664, 672], "kinetic_energy_percent": {"H": 87, "O": 12}}, {"branches": 1, "range_cm-1": [721, 733], "kinetic_energy_percent": {"H": 92}}, {"branches": 1, "range_cm-1": [768, 780], "kinetic_energy_percent": {"H": 93}}, {"branches": 1, "range_cm-1": [787, 793], "kinetic_energy_percent": {"H": 92}}, {"branches": 4, "range_cm-1": [854, 904], "kinetic_energy_percent": {"H": 94}}, {"branches": 4, "range_cm-1": [946, 972], "kinetic_energy_percent": {"O": 53, "H": 46}}, {"branches": 6, "range_cm-1": [1047, 1157], "kinetic_energy_percent": {"O": 54, "S": 44}}, {"branches": 2, "range_cm-1": [3492, 3515], "kinetic_energy_percent": {"H": 94}}, {"branches": 2, "range_cm-1": [3644, 3655], "kinetic_energy_percent": {"H": 94}}, {"branches": 2, "range_cm-1": [3718, 3731], "kinetic_energy_percent": {"H": 94}}], "zero_point_energy_meV_per_atom": 123.0, "vibrational_free_energy_meV_per_atom": {"50 K": 122, "100 K": 120, "200 K": 108, "298 K": 89, "600 K": 2, "1000 K": -162}, "vibrational_entropy_J_per_K_mol_atoms": {"50 K": 3.1, "100 K": 7.7, "200 K": 15.1, "298 K": 20.9, "600 K": 33.8, "1000 K": 44.8}, "isochoric_heat_capacity_J_per_K_mol_atoms": {"50 K": 4.8, "100 K": 8.4, "200 K": 13.1, "298 K": 16.1, "600 K": 20.5, "1000 K": 22.3}, "isochoric_specific_heat_at_298_K_J_per_g_K": 0.367, "mean_on_site_force_constant_N_per_m": {"Pb": 107, "Cu": 225, "H": 269, "S": 1159, "O": 341}, "rms_displacement_along_one_axis_at_298_K_Å": {"Pb": 0.116, "Cu": 0.108, "H": 0.176, "S": 0.113, "O": 0.137}, "rms_displacement_along_one_axis_at_0_K_Å": {"Pb": 0.037, "Cu": 0.045, "H": 0.138, "S": 0.048, "O": 0.068}, "rms_displacement_by_axis_at_298_K_Å": {"Pb": {"a": 0.122, "b": 0.114, "c": 0.11}, "Cu": {"a": 0.102, "b": 0.114, "c": 0.118}, "H": {"a": 0.164, "b": 0.186, "c": 0.18}, "S": {"a": 0.124, "b": 0.104, "c": 0.101}, "O": {"a": 0.144, "b": 0.134, "c": 0.13}}}, "structure": {"cell": {"a": 5.816, "b": 7.984, "c": 7.993, "alpha": 112.09, "beta": 97.54, "gamma": 100.16}, "sites": [["Pb", "2i", 0.3699, 0.2549, 0.4885], ["Pb", "2i", 0.4424, 0.7288, 0.9538], ["Cu", "1a", 0, 0, 0], ["H", "2i", 0.157, 0.3432, 0.1953], ["H", "2i", 0.1809, 0.5898, 0.551], ["H", "2i", 0.2178, 0.919, 0.7504], ["S", "2i", 0.0606, 0.7366, 0.2779], ["O", "2i", 0.0836, 0.8085, 0.483], ["O", "2i", 0.1692, 0.5757, 0.2165], ["O", "2i", 0.1906, 0.8847, 0.2301], ["O", "2i", 0.1968, 0.317, 0.8104], ["O", "2i", 0.2102, 0.2312, 0.1861], ["O", "2i", 0.2751, 0.9565, 0.8821], ["O", "2i", 0.3227, 0.564, 0.6041]], "relaxed_in": "r²SCAN", "starting_structure": "a measured one from the Crystallography Open Database"}, "ground_state": {"method": "r²SCAN", "program": "dft", "energy_above_hull_meV_per_atom": 0, "magnetic_order": "ferromagnetic", "kind_of_order_is_decided_in_this_method": false}, "notes_on_the_results": {"notes": ["The zone's boundary is listed only where a wave doubles the cell. The softest mode there has 71% of its kinetic energy on Pb and 18% on O, and moves the atoms mostly along a.", "The forces are those of its calculated ferromagnetic order at 0 K.", "The remaining notes are on the crystal's structure and ground state.", "The magnetic order is undecided, since the lowest states are too close to rank with confidence.", "Without a U, the gap in r²SCAN of a compound with moments on an open d shell can be several times too narrow."]}, "run_times": {"this_property": ["r²SCAN single point, 379 runs (spin-polarised): from 19 s (27 atoms, 96 k-points) to 94 s (54 atoms, 48 k-points) on 16 vCPUs (AMD EPYC), summing to 6.4 h.", "PBEsol+U single point, 2 runs (27 atoms, 36 k-points, spin-polarised): 9 s each on 16 vCPUs (AMD EPYC).", "PBEsol+U search for the lowest filling of the orbitals (27 atoms, 12 k-points, spin-polarised, light settings): 18 s on 4 vCPUs (AMD EPYC).", "PBEsol+U relaxation, 2 runs (27 atoms, spin-polarised): 40 s (36 k-points, 12 steps) and 41 s (140 k-points, 2 steps) on 16 vCPUs (AMD EPYC).", "PBEsol+U single point with band energies, 2 runs (27 atoms, 140 k-points, spin-polarised): 37 s (bands at 46 k-points) and 45 s (bands at 152 k-points) on 16 vCPUs (AMD EPYC).", "PBEsol+U DFPT permittivity and Born charges with their ground state (27 atoms, 48 k-points, further k-points of its own for the field's response, spin-polarised): 62 s on 16 vCPUs (AMD EPYC).", "phonopy, phonon spectrum and thermal properties from given force constants (27 atoms): 14 s on 4 vCPUs (AMD EPYC).", "phonopy, phonon density of states from given force constants (27 atoms): 6 s on 4 vCPUs (AMD EPYC).", "phonopy, phonon dispersion from given force constants (27 atoms): 2 s on 4 vCPUs (AMD EPYC).", "Together these used 103 vCPU-hours."]}}